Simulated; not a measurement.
{"formula": "La5Ir2Sb", "space_group": "I4/mcm", "property": "plasma frequency and Fermi velocity", "method": {"name": "r²SCAN", "program": "The DFT code and BoltzTraP2 26.3.1", "known_error": "In our tests on 28 metals, its plasma frequencies missed the measured ones by 13% in the median and were mostly too high, most of all in the magnets Fe and FeSn, at 1.7 and 2.6 times the measured."}, "notes": ["BoltzTraP2 interpolated the bands from 851 irreducible k-points. The sums over the Fermi surface are at 300 K, without spin–orbit coupling. The plasma frequency is Drude's, unscreened. All electrons are taken to have one mean free path λ, which isn't calculated. Correlations that make electrons heavier are left out.", "These are the figures of the magnetic order that is given, and can change much with that order."], "caution": "The crystal's structure or ground state is in some doubt; see the notes after the results.", "structure": {"cell": {"a": 8.178, "c": 13.947}, "sites": [["La", "4c", 0, 0, 0], ["La", "16l", 0.1586, 0.6586, 0.133], ["Ir", "8h", 0.3579, 0.8579, 0], ["Sb", "4a", 0, 0, 0.25]], "relaxed_in": "r²SCAN", "starting_structure": "a calculated one from the Alexandria database"}, "values": {"plasma_frequency_eV": 2.18, "rms_fermi_velocity_1e5_m_per_s": 2.62, "resistivity_times_mean_free_path_1e-16_ohm_m2": 29.3, "lowest_plasma_frequency_eV": 1.66, "highest_plasma_frequency_eV": 2.4, "resistivity_times_mean_free_path_along_best_axis_1e-16_ohm_m2": 24.9, "resistivity_times_mean_free_path_along_worst_axis_1e-16_ohm_m2": 45.7, "spin_polarisation_of_current_percent": -15}, "ground_state": {"method": "r²SCAN", "program": "dft", "energy_above_hull_meV_per_atom": 23, "magnetic_order": "ferromagnetic", "kind_of_order_is_decided_in_this_method": false}, "notes_on_the_results": {"notes": ["The plasma frequency is 2.40 eV in the ab plane and 1.66 along c, with a root mean square of 2.18.", "The resistivity times λ is 24.9 × 10⁻¹⁶ Ω m² in the ab plane and 45.7 along c, with a harmonic mean of 29.3.", "The mean plasma frequency is 1.42 eV for the majority spin and 1.65 eV for the minority spin, which add in squares. In these sums the two spins have 0.33 and 0.44 states per eV and atom, with root-mean-square velocities of 2.60 and 2.63 × 10⁵ m/s. With one relaxation time, the current's spin polarisation is 15%, in favour of the minority spin.", "The remaining notes are on the crystal's structure and ground state.", "DFT often gives a metal weak moments that the real one lacks, so this one's may not be real."]}, "run_times": {"this_property": ["r²SCAN single point with band energies, 10 runs (16 atoms, 200 k-points, spin-polarised): from 61 s (bands at 27 k-points) to 3.5 min (bands at 320 k-points) on 16 vCPUs, summing to 25 min.", "BoltzTraP2, band interpolation and Boltzmann transport, 5 runs (16 atoms): from 3 s (18 bands, 148 irreducible k-points) to 11 s (18 bands, 851 irreducible k-points) on 4 vCPUs (AMD EPYC), summing to 27 s.", "Together these used 6.7 vCPU-hours."]}}